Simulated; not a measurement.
{"material": "amorphous Si₄₈Al₃₂Y₂₀ oxide", "nominal_atomic_percent": {"Al": 11.68, "O": 63.5, "Si": 17.52, "Y": 7.3}, "how_its_cells_were_made": "The learned potential PET-MAD-S 1.6 cooled 6 melts of about 100 atoms (starting temperature 3700 to 4200 K) at 82 to 92 K/ps, with its pressure corrected to DFT's, to 45% of their starting temperature, and then to 300 K in a few ps. VASP, in r²SCAN+rVV10 without spin, then relaxed each glass's atoms and volume at 0 K. Springs kept the hot anions from pairing. So fast a quench leaves more disorder than a real glass has, and the composition may really crystallise or unmix.", "cell": "Number 5 of 6. One cell's values scatter about the glass's.", "atoms_in_the_cell": {"Al": 13, "O": 66, "Si": 18, "Y": 7}, "structure": {"method": "A learned potential's quench, last relaxed in r²SCAN+rVV10 by our DFT code.", "cubic_cell_side_angstrom": 11.051, "positions_angstrom": {"Al": [[6.05, 6.74, 3.57], [3.77, 2.17, 1.1], [0.9, 3.38, 6.24], [10.13, 7.58, 7.98], [6.83, 8.27, 1.15], [10.58, 1.08, 10.41], [4.36, 5.05, 2.21], [0.8, 2.87, 0.62], [7.31, 4.08, 8.98], [4.77, 0.57, 9.42], [2.14, 7.74, 6.85], [7.03, 1.09, 4.68], [6.22, 2.59, 0.52]], "O": [[3.18, 9.63, 3.98], [5.13, 3.79, 5.85], [5.88, 4.95, 3.59], [2.51, 2.94, 6.81], [10.61, 2.23, 6.34], [6.43, 0.17, 8.87], [1.54, 0.61, 7.15], [9.25, 10.96, 1.91], [2.31, 8.45, 10.9], [7.58, 3.51, 10.75], [11.02, 1.65, 8.87], [1.53, 8.66, 2.32], [5.85, 4.99, 9.03], [10.12, 2.77, 0.01], [8.61, 4.68, 8.01], [9.73, 4.43, 5.41], [1.5, 10.11, 9.03], [8.68, 3.5, 2.16], [7.33, 5.24, 5.74], [0.96, 4.78, 10.74], [2.55, 3.09, 0.09], [4.53, 6.8, 2.67], [9.71, 9.14, 3.69], [4.86, 1.93, 10.56], [8.73, 8.4, 8.39], [3.57, 5.54, 0.5], [0.52, 3.64, 2.15], [0.85, 5.08, 6.51], [8.68, 1.3, 7.89], [5.98, 9.64, 1.69], [2.27, 9.54, 6.4], [0.19, 6.98, 0.84], [2.64, 2.25, 2.57], [4.01, 1.37, 8.05], [10.98, 9.51, 0.52], [9.74, 6.57, 6.47], [3.12, 4.91, 9.11], [10.72, 6.58, 9.29], [2.97, 7.9, 8.51], [10.47, 10.65, 7.19], [6.67, 1.14, 1.29], [6.55, 2.67, 8.23], [9.27, 10.99, 10.38], [4.84, 9.57, 6.17], [0.86, 1.09, 0.57], [4.99, 3.48, 1.5], [0.53, 8.43, 7.5], [1.05, 3.2, 4.5], [4.1, 0.47, 1.62], [8.73, 0.67, 4.3], [7.33, 2.86, 4.58], [6.1, 7.57, 5.06], [5.85, 0.38, 3.66], [6.64, 0.76, 6.32], [6.17, 7.74, 10.67], [2.8, 4.84, 3.12], [10.74, 6.1, 3.84], [3.67, 7.25, 5.97], [0.11, 0.45, 3.57], [4.08, 10.04, 9.7], [1.2, 7.2, 5.4], [3.48, 0.72, 5.51], [8.52, 8.7, 0.67], [9.46, 5.27, 0.28], [5.68, 7.71, 7.78], [7.33, 7.16, 2.45]], "Si": [[10.82, 5.91, 10.69], [0.02, 6.01, 5.44], [1.03, 8.4, 0.83], [3.53, 10.15, 5.45], [8.77, 5.15, 6.48], [0.95, 10.12, 7.44], [1.81, 3.54, 3.14], [10.26, 1.2, 7.53], [9.73, 10.72, 3.46], [2.62, 4.64, 10.59], [6.39, 4.13, 4.94], [2.72, 9.19, 9.49], [9.42, 10.04, 0.6], [5.14, 7.96, 6.27], [7.1, 1.21, 7.76], [5.68, 0.11, 2.09], [8.97, 3.74, 0.64], [2.88, 1.37, 6.88]], "Y": [[1.98, 11.04, 2.56], [4.65, 6.65, 9.59], [9.54, 7.34, 2.62], [6.98, 9.03, 9.04], [4.49, 3.64, 7.83], [9.78, 2.75, 3.97], [2.67, 7.38, 3.74]]}}, "density": {"method": "The volume that VASP's r²SCAN+rVV10 gave after the learned potential's quench.", "known_error": "It was 4% from the measured density (root mean square) in 45 oxide glasses and dense films.", "g_per_cm3": 3.12}, "thermal_conductivity": {"method": "Calculated by the harmonic theory of Allen and Feldman, in r²SCAN+rVV10 without spin, by our plane-wave PAW DFT code. That relaxed the cell's atoms again at its volume, to 0.003 eV/Å, and found its force constants by perturbation theory, at 500 eV and Γ. They were interpolated to 4×4×4 wavevectors, with the long-ranged forces of the Born charges. A mode's diffusivity sums its couplings to the others by the heat flux, and we gave that sum's delta function a Gaussian's standard deviation of 1.4 meV, which is four spacings of the lower half of the modes. The modes have Bose–Einstein statistics, and the structure is frozen at every temperature. Anharmonicity, the long free paths of sound waves, any electrons' heat and a film's interfaces are left out.", "known_error": "It usually reads low, and it failed its check on films. For about 55 bulk oxide glasses at room temperature, it gave a median 0.8 of the measured value, and 0.65 to 1.1 for eight in ten. About a quarter of those were measured as diffusivities, which we multiplied by our own heat capacities. For 19 oxide and nitride films the median was 0.8 too, but that range was 0.5 to 1.6, and it predicted the changes between one laboratory's films no better than assuming none. In–Zn and In–Ga–Zn oxides read 0.45 to 0.75, and no oxide of Hf or Zr could be checked. Other temperatures are nearly unchecked, and the cold values can be much lower still, as Si₃N₄'s was at 100 K.", "at_300_k_w_per_m_k": 0.842, "along_x_y_and_z_at_300_k_w_per_m_k": [0.9, 0.86, 0.765], "by_temperature_w_per_m_k": {"100 K": 0.409, "150 K": 0.572, "200 K": 0.69, "250 K": 0.777, "300 K": 0.842, "400 K": 0.93, "500 K": 0.983, "600 K": 1.02}}, "dielectric_response": {"method": "Perturbation theory in r²SCAN+rVV10 by our DFT code, on a shifted 2×2×2 mesh, with the ions' part from the harmonic modes at Γ. One soft mode can dominate that part in a cell.", "known_error": "These weren't themselves checked against measurements. In 356 oxide cells both constants were a median 2% above those of a method in VASP, whose static constant erred by about 25% against measured oxides. That one was 1.6 to 1.8 times too high for five of nine films with much La or Zr, and only 0.4 to 0.6 of the four highest measured constants, those of Nb₂O₅, SrTa₂O₆, LaLuO₃ and a bismuth borate.", "electronic_dielectric_constant": 2.67, "static_dielectric_constant": 8.9, "mean_born_charges_e": {"Al": 2.76, "O": -1.79, "Si": 3.18, "Y": 3.58}}, "run_times": ["r²SCAN+rVV10 relaxation, perturbation theory with a field and Allen–Feldman sums in our DFT code (104 atoms): 416 s on 16 vCPUs (AMD EPYC)."]}